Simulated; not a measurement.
{"formula": "MgNiAl4", "space_group": "Pmma", "property": "relaxed structure and formation energy", "method": {"name": "r²SCAN", "program": "dft", "known_error": "On alloys and other crystals with few anions or none in our tests, it missed measured formation enthalpies by 0.05 eV per atom and volumes by 1.5% on average. Its competing phases and elements may have used any of our builds. Put on one zero, their energies agreed within 0.13 meV per atom in nine of ten, but about one magnetic run in fifty ended in another state."}, "notes": ["A learned potential took the relaxation's first steps, and DFT finished it. No distortion of lower symmetry was looked for, except any that an order of spins or orbitals brings, so the crystal may be unstable against one.", "The hull is built from a list of measured and predicted phases of these elements, in the same method. Most of those were relaxed by a learned potential and then loosely by DFT, which in a few left the potential's cell as it was.", "In our tests the cohesive energies of 22 transition metals missed by 0.4 eV per atom on average, and a compound carries its elements' errors in proportion.", "The states at the Fermi level are averaged over about 0.1 eV.", "A label such as Al1 counts that element's sites, in the structure's order.", "The formation energy is relative to hcp Mg, ferromagnetic fcc Ni and fcc Al.", "Our list of phases has no other structure of this formula, so none was compared."], "structure": {"cell": {"a": 7.68, "b": 3.865, "c": 6.524}, "sites": [["Mg", "2e", 0.25, 0, 0.4042], ["Ni", "2e", 0.25, 0, 0.7997], ["Al", "2a", 0, 0, 0], ["Al", "2f", 0.25, 0.5, 0.0588], ["Al", "4j", 0.0637, 0.5, 0.6945]], "relaxed_in": "r²SCAN", "before_relaxation": {"source": "a calculated one from the Alexandria database", "space_group": "Pmma", "cell": {"a": 7.738, "b": 3.889, "c": 6.579}, "sites": [["Mg", "2e", 0.25, 0, 0.406], ["Ni", "2e", 0.25, 0, 0.8002], ["Al", "2a", 0, 0, 0], ["Al", "2f", 0.25, 0.5, 0.0613], ["Al", "4j", 0.061, 0.5, 0.6943]]}}, "values": {"formation_energy_eV_per_atom": -0.282, "energy_above_hull_meV_per_atom": 0, "cohesive_energy_eV_per_atom": 3.74, "band_gap_eV": 0.0, "states_at_fermi_level_per_eV_per_atom": 0.28, "unenhanced_sommerfeld_coefficient_mJ_per_K2_per_mol_of_atoms": 0.65, "density_g_per_cm3": 3.27, "volume_Å3_per_atom": 16.14, "magnetic_order": "none", "dimensions_of_bonding": 3, "is_polar": false, "nearest_neighbours_Å": {"Ni–Al": 2.32, "Mg–Ni": 2.58}, "neighbours": {"Mg": "1 Ni at 2.58 Å and 12 Al at 2.97 to 3.26 Å", "Ni": "8 Al (2 at 2.32, 4 at 2.50 and 2 at 2.57 Å) and 1 Mg at 2.58 Å", "Al1": "2 Ni at 2.32 Å (180° apart), 8 Al (4 at 2.75 and 4 at 2.82 Å) and 2 Mg at 3.26 Å [cuboctahedron]", "Al2": "2 Ni at 2.57 Å, 8 Al (4 at 2.75, 2 at 2.77 and 2 at 2.90 Å) and 2 Mg at 2.97 Å [distorted cuboctahedron]", "Al3": "2 Ni at 2.50 Å, 6 Al at 2.72 to 2.90 Å and 4 Mg (2 at 3.06 and 2 at 3.15 Å)"}, "shortest_distances_of_other_pairs_Å": {"Mg–Mg": 3.86, "Ni–Ni": 3.86}, "lowest_mixture_of_other_formulas": [{"formula": "NiAl3", "space_group": "Pnma", "share_of_atoms": 0.667, "formation_energy_eV_per_atom": -0.412, "structure_is_from": "the Materials Project"}, {"formula": "Mg3Al2", "space_group": "P4_132", "share_of_atoms": 0.208, "formation_energy_eV_per_atom": -0.018, "structure_is_from": "OQMD"}, {"formula": "MgAl2", "space_group": "P6_3/mmc", "share_of_atoms": 0.125, "formation_energy_eV_per_atom": -0.012, "structure_is_from": "the Materials Project"}], "energy_above_that_mixture_meV_per_atom": -2}, "notes_on_the_results": {"notes": ["The relaxed crystal is itself among the listed phases, one from Alexandria.", "No lower state came from starting with parallel or opposed spins."]}, "run_times": {"relaxation_and_ground_state": ["The learned potential PET-OMat, first guess at the structure, which DFT may not use (12 atoms): 9 s on 4 vCPUs (AMD EPYC).", "r²SCAN single point, 7 runs (12 atoms): from 8 s (168 k-points, light settings) to 25 s (168 k-points, spin-polarised, light settings) on 4 vCPUs, summing to 1.9 min.", "r²SCAN single point, 5 runs: from 9 s (12 atoms, 480 k-points) to 10 s (24 atoms, 84 k-points, spin-polarised, light settings) on 16 vCPUs (AMD EPYC), summing to 48 s.", "r²SCAN relaxation, 2 runs (12 atoms): 8 s (200 k-points, 6 steps) and 15 s (480 k-points, 4 steps) on 16 vCPUs (AMD EPYC).", "r²SCAN single point with band energies (12 atoms, 240 k-points, bands at 204 k-points): 9 s on 16 vCPUs (AMD EPYC).", "Together these used 30 vCPU-minutes."]}}